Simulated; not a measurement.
{"material": "amorphous Ge₄₄S₂₃Te₂₂Se₁₁", "nominal_atomic_percent": {"Ge": 44.0, "S": 23.0, "Se": 11.0, "Te": 22.0}, "how_its_cells_were_made": "A learned potential (a NEP) cooled 6 melts of about 100 atoms (starting temperature 1200 K) at 0.7 K/ps, under 0.3 GPa, and another, PET-MAD, annealed them. VASP, in r²SCAN+rVV10 without spin, then relaxed each glass's atoms and volume at 0 K. The melts were cooled under a load, which was chosen to bring six trial glasses near their measured densities. So fast a quench leaves more disorder than a real glass has, and the composition may really crystallise or unmix.", "cell": "Number 1 of 6. One cell's values scatter about the glass's.", "atoms_in_the_cell": {"Ge": 44, "S": 23, "Se": 11, "Te": 22}, "structure": {"method": "A learned potential's quench, last relaxed in r²SCAN+rVV10 by our DFT code.", "cubic_cell_side_angstrom": 14.008, "positions_angstrom": {"Ge": [[1.81, 1.54, 7.46], [4.24, 4.03, 10.66], [6.97, 4.81, 2.37], [13.86, 6.44, 0.34], [8.37, 11.32, 8.36], [11.21, 8.87, 2.46], [0.37, 6.82, 8.99], [1.07, 5.56, 5.49], [5.49, 0.66, 8.82], [2.06, 13.6, 10.47], [11.59, 9.51, 9.01], [3.47, 8.44, 5.15], [0.66, 12.62, 3.86], [9.3, 3.07, 6.01], [11.49, 2.23, 3.13], [13.88, 2.26, 5.72], [9.39, 13.96, 11.23], [5.7, 3.1, 7.93], [10.72, 6.68, 10.42], [8.0, 3.59, 9.31], [11.78, 5.13, 11.99], [6.03, 2.04, 13.41], [9.95, 6.38, 5.13], [5.51, 2.73, 1.81], [1.96, 10.58, 8.78], [12.06, 3.21, 0.59], [5.75, 12.19, 0.79], [7.07, 7.59, 9.36], [3.96, 6.63, 8.26], [8.4, 9.85, 1.77], [6.93, 13.38, 10.53], [11.29, 2.52, 8.77], [2.57, 4.68, 7.24], [13.24, 9.5, 13.48], [7.19, 8.38, 5.52], [2.75, 9.7, 1.12], [3.78, 5.81, 0.27], [8.49, 0.27, 1.66], [13.95, 9.07, 4.73], [0.74, 12.13, 7.3], [6.1, 8.53, 1.85], [3.44, 5.01, 2.59], [0.87, 3.62, 12.36], [1.08, 12.75, 0.22]], "S": [[3.45, 1.23, 9.79], [1.38, 10.68, 13.35], [5.23, 5.67, 3.69], [8.17, 7.32, 3.86], [9.21, 1.55, 9.41], [13.92, 5.9, 11.93], [0.68, 7.5, 6.58], [9.65, 4.2, 4.17], [0.29, 3.95, 0.69], [3.34, 2.77, 2.44], [1.91, 13.32, 5.83], [10.17, 0.28, 3.08], [2.02, 10.11, 4.61], [6.8, 11.17, 9.95], [3.26, 4.07, 12.89], [10.61, 8.76, 11.09], [1.66, 6.18, 3.38], [9.92, 8.57, 0.66], [9.84, 4.29, 7.82], [13.17, 4.41, 5.33], [3.18, 11.7, 10.32], [3.62, 2.93, 6.33], [6.32, 3.2, 11.48]], "Se": [[11.94, 6.7, 8.37], [4.73, 6.56, 10.53], [13.35, 9.75, 1.95], [11.01, 5.44, 0.19], [1.45, 0.46, 12.58], [2.28, 7.49, 13.62], [7.01, 2.56, 5.89], [8.47, 5.83, 10.6], [9.9, 10.51, 3.58], [0.06, 13.63, 9.12], [11.78, 6.84, 3.51]], "Te": [[5.18, 13.64, 12.58], [12.61, 13.22, 0.85], [11.35, 1.26, 6.2], [5.07, 9.84, 13.6], [4.06, 9.27, 7.84], [12.68, 11.06, 6.26], [7.76, 13.05, 6.54], [12.04, 11.77, 12.6], [10.59, 12.27, 9.34], [5.58, 10.11, 4.43], [0.12, 9.42, 10.19], [8.45, 12.06, 0.19], [0.84, 3.82, 8.98], [6.34, 6.18, 14.0], [0.14, 1.3, 3.26], [9.09, 8.97, 7.34], [8.63, 2.11, 13.87], [2.86, 12.84, 2.09], [6.26, 0.48, 2.97], [11.93, 2.53, 11.87], [5.04, 13.01, 6.83], [6.34, 6.25, 7.03]]}}, "density": {"method": "The volume that VASP's r²SCAN+rVV10 gave after the learned potential's quench.", "known_error": "It was about 4% under the measured density in 32 chalcogenide glasses and films.", "g_per_cm3": 4.6}, "thermal_conductivity": {"method": "Calculated by the harmonic theory of Allen and Feldman, in r²SCAN+rVV10 without spin, by our plane-wave PAW DFT code. That relaxed the cell's atoms again at its volume, to 0.003 eV/Å, and found its force constants by perturbation theory, at 300 eV and Γ. They were interpolated to 4×4×4 wavevectors. The long-ranged forces of the Born charges are left out in this cell, and the levels there are smeared by 0.05 eV. A mode's diffusivity sums its couplings to the others by the heat flux, and we gave that sum's delta function a Gaussian's standard deviation of 0.43 meV, which is four spacings of the lower half of the modes. The modes have Bose–Einstein statistics, and the structure is frozen at every temperature. Anharmonicity, the long free paths of sound waves, any electrons' heat and a film's interfaces are left out.", "known_error": "It usually reads low, and it failed its check on changes. For about 35 chalcogenide glasses and films at room temperature, it gave a median of about 0.75 of the measured value, and 0.6 to 1.15 for eight in ten. Most bulk selenides read about 0.7, as did Ge₂Sb₂Te₅, the best-measured film, while one laboratory's films and two Te-rich glasses mostly read high. It followed the changes among bulk Ge–Ga–Se glasses, but among like tellurides it did worse than assuming none. Other temperatures are unchecked, and many such glasses soften or crystallise below 600 K.", "cautions": ["Some of these results are doubtful; see the notes after them."], "at_300_k_w_per_m_k": 0.19, "along_x_y_and_z_at_300_k_w_per_m_k": [0.197, 0.187, 0.187], "by_temperature_w_per_m_k": {"100 K": 0.172, "150 K": 0.182, "200 K": 0.187, "250 K": 0.189, "300 K": 0.19, "400 K": 0.192, "500 K": 0.192, "600 K": 0.193}, "notes_on_the_results": {"cautions": ["In this cell, some interpolated modes away from Γ are imaginary, and are left out.", "Its response to a field was very uneven, or off by over 10% by the program's estimate, so it was run again without the field."]}}, "run_times": ["r²SCAN+rVV10 relaxation, perturbation theory with a field and Allen–Feldman sums in our DFT code (100 atoms): 997 s on 16 vCPUs (AMD EPYC).", "r²SCAN+rVV10 relaxation, perturbation theory and Allen–Feldman sums in our DFT code (100 atoms): 737 s on 16 vCPUs (AMD EPYC)."]}